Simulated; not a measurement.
{"formula": "Mg6IrIn2", "space_group": "P-62m", "property": "relaxed structure and formation energy", "method": {"name": "r²SCAN", "program": "dft", "known_error": "On alloys and other crystals with few anions or none in our tests, it missed measured formation enthalpies by 0.05 eV per atom and volumes by 1.5% on average. Its competing phases and elements may have used one too. Put on one zero, their energies agreed within 0.13 meV per atom in nine of ten, but about one magnetic run in fifty ended in another state."}, "notes": ["A learned potential took the relaxation's first steps, and DFT finished it. No distortion of lower symmetry was looked for, except any that an order of spins or orbitals brings, so the crystal may be unstable against one.", "The values with spin–orbit coupling rest on a further run, with no atom moved. All the others leave it out.", "The hull is built from a list of measured and predicted phases of these elements, in the same method. Most of those were relaxed by a learned potential and then loosely by DFT, which in a few left the potential's cell as it was.", "In our tests the cohesive energies of 22 transition metals missed by 0.4 eV per atom on average, and a compound carries its elements' errors in proportion.", "The states at the Fermi level are averaged over about 0.1 eV.", "A label such as Mg1 counts that element's sites, in the structure's order.", "The formation energy is relative to hcp Mg, fcc Ir and tetragonal In.", "Our list of phases has no other structure of this formula, so none was compared."], "values": {"formation_energy_eV_per_atom": -0.241, "energy_above_hull_meV_per_atom": 0, "cohesive_energy_eV_per_atom": 2.71, "band_gap_eV": 0.0, "states_at_fermi_level_per_eV_per_atom": 0.3, "unenhanced_sommerfeld_coefficient_mJ_per_K2_per_mol_of_atoms": 0.72, "density_g_per_cm3": 5.07, "volume_Å3_per_atom": 20.64, "magnetic_order": "none", "formation_energy_with_spin_orbit_eV_per_atom": -0.236, "band_gap_with_spin_orbit_eV": 0.0, "states_at_fermi_level_with_spin_orbit_per_eV_per_atom": 0.31, "dimensions_of_bonding": 3, "is_polar": false, "nearest_neighbours_Å": {"Mg–Ir": 2.66, "Mg–In": 3.06}, "neighbours": {"Mg1": "1 Ir at 2.87 Å, 8 Mg (4 at 3.05, 2 at 3.25 and 2 at 3.54 Å) and 4 In at 3.09 Å", "Mg2": "2 Ir at 2.66 Å (75° apart), 10 Mg at 3.05 to 3.65 Å and 2 In at 3.06 Å", "Ir": "9 Mg (6 at 2.66 and 3 at 2.87 Å)", "In": "9 Mg (3 at 3.06 and 6 at 3.09 Å) and 2 In at 3.25 Å"}, "shortest_distances_of_other_pairs_Å": {"Ir–Ir": 3.25}, "lowest_mixture_of_other_formulas": [{"formula": "Mg2In", "space_group": "P-62m", "share_of_atoms": 0.556, "formation_energy_eV_per_atom": -0.13, "structure_is_from": "the Materials Project"}, {"formula": "Mg3Ir", "space_group": "P6_3cm", "share_of_atoms": 0.296, "formation_energy_eV_per_atom": -0.35, "structure_is_from": "the Materials Project"}, {"formula": "Mg2IrIn", "space_group": "P6_3/mmc", "share_of_atoms": 0.148, "formation_energy_eV_per_atom": -0.379, "structure_is_from": "OQMD"}], "energy_above_that_mixture_meV_per_atom": -9}, "structure": {"cell": {"a": 8.126, "c": 3.249}, "sites": [["Mg", "3f", 0.3536, 0, 0], ["Mg", "3g", 0.741, 0, 0.5], ["Ir", "1a", 0, 0, 0], ["In", "2d", "1/3", "2/3", 0.5]], "relaxed_in": "r²SCAN", "before_relaxation": {"source": "a guess, made by putting other elements into another crystal's structure, and relaxing or resizing it with learned potentials", "space_group": "P-62m", "cell": {"a": 8.05, "c": 3.285}, "sites": [["Mg", "3f", 0.3562, 0, 0], ["Mg", "3g", 0.7424, 0, 0.5], ["Ir", "1a", 0, 0, 0], ["In", "2d", "1/3", "2/3", 0.5]]}}, "notes_on_the_results": {"notes": ["The relaxed crystal is itself among the listed phases, one built by analogy with a form of Mg₆RhIn₂.", "No moments survive from a start with parallel spins."]}, "run_times": {"relaxation_and_ground_state": ["The learned potential PET-MAD, first guess at the structure, which DFT may not use (9 atoms): 10 s on 4 vCPUs (AMD EPYC).", "r²SCAN single point, 4 runs (9 atoms): from 9 s (63 k-points, spin-polarised) to 19 s (540 k-points) on 4 vCPUs (AMD EPYC), summing to 52 s.", "r²SCAN relaxation (9 atoms, 275 k-points, 5 steps): 23 s on 4 vCPUs (AMD EPYC).", "r²SCAN single point with band energies (9 atoms, 300 k-points, bands at 118 k-points): 14 s on 16 vCPUs (AMD EPYC).", "r²SCAN single point with density of states (9 atoms, 144 k-points, 1,152-point k-mesh for the density of states): 21 s on 4 vCPUs (AMD EPYC).", "r²SCAN+SOC single point with density of states (9 atoms, 144 k-points, 1,152-point k-mesh for the density of states): 26 s on 16 vCPUs (AMD EPYC).", "Together these used 18 vCPU-minutes."]}}